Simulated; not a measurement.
{"formula": "LaCO", "space_group": "C2/m", "property": "Seebeck coefficient against doping and temperature", "of": {"carriers": "holes"}, "method": {"name": "Boltzmann equation at a constant relaxation time, on HSE06's bands with spin–orbit coupling, as our own script fitted them to its levels and r²SCAN's", "program": "The DFT code and BoltzTraP2 26.3.1"}, "notes": ["BoltzTraP2 interpolated the bands from 360 k-points that symmetry leaves distinct, and misses further points near the edges by about 1 meV.", "Each mass is that of one parabolic band with as many holes and the same conductivity or Seebeck coefficient.", "The values without an axis are for grains of all orientations side by side. In so low a symmetry the axes are the conductivity's principal ones, which are found anew at each doping and temperature.", "While one sign of carrier conducts, the coefficient depends on how the relaxation time changes with energy, and not on its length. The second set of values has scattering in proportion to the density of states, which in doped crystals missed measurements by more, nearly always falling short, and sometimes had the wrong sign.", "Doping only moves the Fermi level in the static crystal's bands, which is crude at 10²¹ per cm³. Phonon drag and polarons are left out, and whether the crystal can be so doped or so heated isn't calculated.", "The remaining notes are on the crystal's structure and ground state.", "The gap in r²SCAN is typically 20 to 30% too narrow, by our tests."], "caution": "Some of these results are doubtful; see the notes after them.", "structure": {"cell": {"a": 7.087, "b": 4.003, "c": 7.351, "beta": 95.47}, "sites": [["La", "4i", 0.184, 0, 0.2077], ["C", "4i", 0.4594, 0, 0.5718], ["O", "4i", 0.1524, 0, 0.8794]], "relaxed_in": "r²SCAN", "starting_structure": "a calculated one from the Materials Project"}, "values": {"net_doping_per_cm3": [1e+18, 1e+19, 1e+20, 1e+21], "seebeck_coefficient_microvolt_per_K": {"300 K": [650, 452, 257, 90], "600 K": [736, 538, 341, 157], "900 K": [793, 594, 397, 208]}, "seebeck_coefficient_with_scattering_by_density_of_states_microvolt_per_K": {"300 K": [605, 408, 214, 53], "600 K": [681, 483, 285, 98], "900 K": [728, 530, 332, 140]}, "seebeck_coefficient_by_axis_microvolt_per_K": {"best conducting": {"300 K": [648, 450, 255, 85], "600 K": [726, 527, 330, 142], "900 K": [774, 576, 378, 187]}, "second": {"300 K": [644, 446, 250, 87], "600 K": [739, 541, 345, 216], "900 K": [851, 653, 455, 261]}, "third": {"300 K": [681, 483, 289, 132], "600 K": [798, 599, 402, 169], "900 K": [814, 616, 419, 235]}}, "conductivity_over_relaxation_time_1e18_per_ohm_m_s": {"300 K": [0.014, 0.14, 1.4, 13], "600 K": [0.012, 0.12, 1.2, 11], "900 K": [0.0099, 0.099, 0.98, 9.0]}, "conductivity_over_relaxation_time_by_axis_1e18_per_ohm_m_s": {"best conducting": {"300 K": [0.032, 0.32, 3.2, 30], "600 K": [0.027, 0.27, 2.7, 24], "900 K": [0.021, 0.21, 2.0, 18]}, "second": {"300 K": [0.0061, 0.06, 0.6, 5.2], "600 K": [0.0052, 0.052, 0.51, 5.0], "900 K": [0.0048, 0.048, 0.48, 5.0]}, "third": {"300 K": [0.0034, 0.034, 0.35, 4.5], "600 K": [0.0044, 0.044, 0.45, 4.6], "900 K": [0.0044, 0.044, 0.44, 4.1]}}, "fermi_level_below_the_valence_band_top_eV": {"300 K": [-0.13, -0.07, -0.01, 0.1], "600 K": [-0.32, -0.2, -0.08, 0.07], "900 K": [-0.54, -0.36, -0.18, 0.02]}, "conductivity_mass_in_electron_masses": {"300 K": [2.0, 2.0, 2.0, 2.1], "600 K": [2.3, 2.3, 2.3, 2.5], "900 K": [2.8, 2.8, 2.9, 3.1]}, "seebeck_mass_in_electron_masses": {"300 K": [3.4, 3.4, 3.3, 3.2], "600 K": [3.3, 3.3, 3.3, 3.3], "900 K": [3.4, 3.4, 3.4, 3.4]}, "highest_power_factor_over_relaxation_time_1e10_W_per_m_K2_s": {"300 K": 12, "600 K": 27, "900 K": 39}, "doping_at_that_power_factor_per_cm3": {"300 K": 4e+20, "600 K": 1e+21, "900 K": 1e+21}, "seebeck_coefficient_at_that_power_factor_microvolt_per_K": {"300 K": 144, "600 K": 160, "900 K": 208}, "gap_of_these_bands_eV": 4.42}, "ground_state": {"method": "r²SCAN", "program": "dft", "energy_above_hull_meV_per_atom": 34, "magnetic_order": "none"}, "notes_on_the_results": {"notes": ["The bands are r²SCAN's, corrected by a fit to HSE06's own levels at 66 k-points. Near the edges the fit misses a point that is left out of it by about 5 meV, on average.", "The bands have a gap of 4.42 eV, against a gap of 3.40 eV in r²SCAN with spin–orbit coupling. HSE06 places f bands only roughly, so these results would be unreliable if the narrow f bands of La lay near a band edge, which this calculation doesn't tell.", "Within 0.3 eV of their top, the valence bands have maxima at the zone-boundary point k = (0, 0, 0.5) (one valley) and at the zone-boundary point k = (0, 0, 0.5) (one valley, 0.27 eV lower). Here k is in the reciprocal axes of the conventional cell. Valleys with a barrier of under 15 meV between them count as one.", "The highest power factor is sought among the dopings of 10¹⁷ to 10²¹ per cm³ that give the coefficient the carriers' own sign, and leave the Fermi level within 0.5 eV of the gap. At 900 K it is still rising at one of those limits."], "on_the_method": {"known_error": "In our only tests with gaps over 1 eV in r²SCAN, on three oxides and TiCoSb, whose gaps reach 2.2 eV, it fell short of all 14 measured coefficients, typically by a third."}}, "run_times": {"this_property": ["r²SCAN+SOC single point with band energies, 3 runs (6 atoms, 96 k-points): from 11 s (bands at 45 k-points) to 18 s (bands at 238 k-points) on 16 vCPUs (AMD EPYC), summing to 41 s.", "r²SCAN+SOC single point with band energies, 2 runs (6 atoms, 96 k-points): 14 s (bands at 18 k-points) and 18 s (bands at 12 k-points) on 4 vCPUs (AMD EPYC).", "Gaussian-process model of a hybrid's correction to the bands, 3 runs: 1 to 2 s each on 4 vCPUs, summing to 5 s.", "HSE06+SOC single point with band energies, 2 runs (6 atoms, 50 k-points, light settings): 39 s (bands at 20 k-points) and 41 s (bands at 28 k-points) on 16 vCPUs (AMD EPYC).", "BoltzTraP2, band interpolation and Boltzmann transport (6 atoms, 7 bands, 360 irreducible k-points): 10 s on 4 vCPUs (Intel Xeon).", "BoltzTraP2, band interpolation and search for valleys (6 atoms, 7 bands, 360 irreducible k-points): 5 s on 4 vCPUs (AMD EPYC).", "Together these used 36 vCPU-minutes."]}}